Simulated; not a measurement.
{"formula": "DyYS2Br2", "space_group": "Pmm2", "property": "refractive index and optical absorption", "method": {"name": "r²SCAN+rVV10 by independent particles, moved to HSE06's gap, without excitons, local fields, phonons or spin–orbit coupling", "program": "our DFT code", "known_error": "We have no test with 4f electrons held in the core, and in our tests on 54 other crystals with direct gaps over 1.2 eV, it missed the refractive index measured below the gap by 3% on average."}, "notes": ["Local fields would lower the index and the absorption most for light polarised perpendicular to its layers. In our tests on four layered semiconductors, that index less the one within the layers was 0.2 to 0.6 too high, so a large birefringence may be half the real one, and a small one many times too small or of the wrong sign. The 4f electrons of Dy are held in the core, so every transition from or to them is missing, and the real crystal can absorb light below these onsets.", "The onsets share the error of HSE06's gap. In our tests on six semiconductors with 4f electrons in the core, HSE06's gap was narrower than the measured one, mostly an edge of absorption, by 0.35 eV on average and by up to 0.6.", "The remaining notes are on the crystal's structure and ground state.", "Dy is calculated as trivalent, with its 4f electrons held in the core, so their moment and levels are left out. Its PAW file is pslibrary's, regenerated with an added f projector that was set by agreement with VASP.", "The gap in r²SCAN+rVV10 is usually too narrow, but the 4f levels that are left out, above all Pr's and Tb's, can really lie inside a wide gap, and make the real one narrower still."], "caution": "The crystal's structure or ground state is in some doubt; see the notes after the results.", "structure": {"cell": {"a": 4.055, "b": 5.356, "c": 8.002}, "sites": [["Dy", "1a", 0, 0, 0], ["Y", "1d", 0.5, 0.5, 0.2831], ["S", "1b", 0, 0.5, 0.0528], ["S", "1c", 0.5, 0, 0.2295], ["Br", "1b", 0, 0.5, 0.5256], ["Br", "1c", 0.5, 0, 0.7582]], "relaxed_in": "r²SCAN+rVV10", "starting_structure": "a calculated one from the Open Quantum Materials Database"}, "values": {"refractive_index_at_long_wavelengths": 2.11, "electronic_permittivity": 4.46, "refractive_index_at_589_nm": 2.2, "refractive_index_at_589_nm_by_polarisation": {"along a": 2.21, "along b": 2.26, "along c": 2.11}, "birefringence_at_long_wavelengths": 0.112, "birefringence_at_589_nm": 0.148, "abbe_number": 18, "onset_of_direct_absorption_at_1_per_μm_eV": 4.23, "onset_above_band_gap_eV": 0.43, "onset_of_direct_absorption_at_10_per_μm_eV": 4.37, "direct_absorption_at_589_nm_per_μm": 0, "efficiency_of_an_ideal_solar_cell_0.5_μm_thick_by_direct_absorption_percent": 0.0}, "ground_state": {"method": "r²SCAN+rVV10", "program": "our DFT code", "energy_above_hull_meV_per_atom": 2, "magnetic_order_without_4f_moments": "none"}, "notes_on_the_results": {"notes": ["Every transition is moved up by 0.62 eV, which makes the least direct gap 3.80 eV, as in HSE06. That is also its band gap.", "The transition across r²SCAN+rVV10's least direct gap, at Γ, is forbidden or nearly so: its Kane energy 2|p|²/m is under 0.01 eV. The first transition at that point whose mean Kane energy is 1 eV or more lies 0.45 eV higher.", "Direct absorption that is under 1 per μm, but can still matter in a thick piece, begins at the least direct gap of 3.80 eV.", "Some polarisation reaches 1 per μm at 4.22 eV, and at 4.40 eV all of them do, a spread of 0.18 eV. By axis, it is first reached at 4.22 eV along a, 4.27 eV along b and 4.40 eV along c.", "Up to 11 eV, the mean ε₂, smoothed by 0.1 eV, has peaks of 6.3 at 5.1 eV, 5.5 at 6.4 eV and 6.9 at 8.2 eV.", "The remaining notes are on the crystal's structure and ground state.", "The crystal's relaxation moved far from the starting structure."]}, "run_times": {"this_property": ["Our DFT code, HSE06 single point with band energies (6 atoms, 32 k-points, bands at 2 k-points): 25 s on 16 vCPUs (Intel Xeon).", "Our DFT code, r²SCAN+rVV10 single point with independent-particle optics (6 atoms, 108 k-points, 66 bands, k·p interpolation between the k-points): 36 s on 4 vCPUs (Intel Xeon).", "Our DFT code, r²SCAN+rVV10 single point with independent-particle optics (6 atoms, 108 k-points, 1 k-point for the optics, 24 empty bands): 16 s on 4 vCPUs (Intel Xeon).", "Together these used 10 vCPU-minutes."]}}